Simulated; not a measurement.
{"formula": "Hg2CdS3", "space_group": "Cc", "property": "Seebeck coefficient against doping and temperature", "of": {"carriers": "holes"}, "method": {"name": "Boltzmann equation at a constant relaxation time, on HSE06's bands with spin–orbit coupling, as our own script fitted them to its levels and r²SCAN's", "program": "The DFT code and BoltzTraP2 26.3.1", "known_error": "In our tests on 16 doped crystals with gaps under 1 eV in r²SCAN, it missed 66 measured coefficients by 20 μV/K in the median, and nine in ten by under 70."}, "notes": ["BoltzTraP2 interpolated the bands from 482 k-points that symmetry leaves distinct, and misses further points near the edges by about 3 meV.", "Each mass is that of one parabolic band with as many holes and the same conductivity or Seebeck coefficient.", "The values without an axis are for grains of all orientations side by side. In so low a symmetry the axes are the conductivity's principal ones, which are found anew at each doping and temperature.", "While one sign of carrier conducts, the coefficient depends on how the relaxation time changes with energy, and not on its length. The second set of values has scattering in proportion to the density of states, which in doped crystals missed measurements by more, nearly always falling short, and sometimes had the wrong sign.", "The highest power factor is sought among the dopings of 10¹⁷ to 10²¹ per cm³ that give the coefficient the carriers' own sign, and leave the Fermi level within 0.5 eV of the gap.", "Doping only moves the Fermi level in the static crystal's bands, which is crude at 10²¹ per cm³. Phonon drag and polarons are left out, and whether the crystal can be so doped or so heated isn't calculated."], "caution": "Some of these results are doubtful; see the notes after them.", "values": {"net_doping_per_cm3": [1e+18, 1e+19, 1e+20, 1e+21], "seebeck_coefficient_microvolt_per_K": {"300 K": [576, 378, 188, 56], "600 K": [663, 465, 270, 101], "900 K": [644, 514, 318, 136]}, "seebeck_coefficient_with_scattering_by_density_of_states_microvolt_per_K": {"300 K": [525, 329, 147, 38], "600 K": [610, 417, 225, 69], "900 K": [-377, 423, 271, 96]}, "seebeck_coefficient_by_axis_microvolt_per_K": {"best conducting": {"300 K": [576, 378, 187, 55], "600 K": [662, 464, 270, 101], "900 K": [645, 514, 319, 138]}, "second": {"300 K": [574, 377, 187, 56], "600 K": [662, 464, 270, 101], "900 K": [643, 513, 317, 133]}, "third": {"300 K": [578, 380, 189, 56], "600 K": [664, 466, 271, 102], "900 K": [643, 515, 319, 135]}}, "conductivity_over_relaxation_time_1e18_per_ohm_m_s": {"300 K": [0.036, 0.36, 3.7, 36], "600 K": [0.036, 0.36, 3.6, 36], "900 K": [0.038, 0.36, 3.6, 34]}, "conductivity_over_relaxation_time_by_axis_1e18_per_ohm_m_s": {"best conducting": {"300 K": [0.037, 0.37, 3.8, 37], "600 K": [0.037, 0.37, 3.7, 36], "900 K": [0.038, 0.36, 3.6, 35]}, "second": {"300 K": [0.036, 0.37, 3.7, 36], "600 K": [0.037, 0.37, 3.7, 36], "900 K": [0.038, 0.36, 3.6, 34]}, "third": {"300 K": [0.035, 0.35, 3.6, 36], "600 K": [0.036, 0.36, 3.6, 35], "900 K": [0.037, 0.35, 3.5, 34]}}, "undoped_seebeck_coefficient_microvolt_per_K": {"600 K": -552, "900 K": -345}, "undoped_seebeck_coefficient_with_scattering_by_density_of_states_microvolt_per_K": {"600 K": -750, "900 K": -485}, "undoped_seebeck_coefficient_by_axis_microvolt_per_K": {"best conducting": {"600 K": -552, "900 K": -345}, "second": {"600 K": -550, "900 K": -344}, "third": {"600 K": -555, "900 K": -347}}, "undoped_conductivity_over_relaxation_time_1e18_per_ohm_m_s": {"600 K": 0.00061, "900 K": 0.023}, "undoped_conductivity_over_relaxation_time_by_axis_1e18_per_ohm_m_s": {"best conducting": {"600 K": 0.00061, "900 K": 0.023}, "second": {"600 K": 0.0006, "900 K": 0.022}, "third": {"600 K": 0.0006, "900 K": 0.022}}, "undoped_carriers_of_each_sign_per_cm3": {"600 K": 2200000000000000.0, "900 K": 9e+16}, "fermi_level_below_the_valence_band_top_eV": {"300 K": [-0.1, -0.04, 0.03, 0.19], "600 K": [-0.27, -0.15, -0.02, 0.18], "900 K": [-0.45, -0.27, -0.08, 0.16]}, "conductivity_mass_in_electron_masses": {"300 K": [0.78, 0.78, 0.76, 0.78], "600 K": [0.77, 0.77, 0.77, 0.79], "900 K": [0.79, 0.79, 0.79, 0.82]}, "seebeck_mass_in_electron_masses": {"300 K": [1.9, 1.9, 1.9, 1.9], "600 K": [1.9, 1.9, 1.9, 1.8], "900 K": [1.8, 1.8, 1.8, 1.8]}, "highest_power_factor_over_relaxation_time_1e10_W_per_m_K2_s": {"300 K": 14, "600 K": 39, "900 K": 64}, "doping_at_that_power_factor_per_cm3": {"300 K": 2e+20, "600 K": 6e+20, "900 K": 8e+20}, "seebeck_coefficient_at_that_power_factor_microvolt_per_K": {"300 K": 132, "600 K": 138, "900 K": 152}, "gap_of_these_bands_eV": 0.94}, "structure": {"cell": {"a": 7.2, "b": 12.468, "c": 7.207, "beta": 109.52}, "sites": [["Hg", "4a", 0.0004, 0.0831, -0.0008], ["Hg", "4a", 0, 0.2507, 0.5], ["Cd", "4a", 0.4993, 0.0834, 0.4988], ["S", "4a", 0.3727, 0.4163, 0.1234], ["S", "4a", 0.3766, 0.0818, 0.1264], ["S", "4a", 0.3762, 0.249, 0.624]], "relaxed_in": "r²SCAN+rVV10", "starting_structure": "a calculated one from the Alexandria database"}, "ground_state": {"method": "r²SCAN+rVV10", "program": "dft", "energy_above_hull_meV_per_atom": 32, "magnetic_order": "none"}, "notes_on_the_results": {"notes": ["The bands are r²SCAN's, corrected by a fit to HSE06's own levels at 38 k-points. Near the edges the fit misses a point that is left out of it by about 5 meV, on average.", "The bands have a gap of 0.94 eV, against a gap of 0.33 eV in r²SCAN with spin–orbit coupling. HSE06 was made self-consistent on a thin k-mesh, which can widen a narrow gap by about 0.05 eV.", "Within 0.3 eV of their top, the valence bands have maxima at Γ (one valley, shared by 3 bands).", "The undoped crystal's own electrons and holes change the coefficient by 10 μV/K or more up to 10¹⁸ per cm³ at 900 K, and the second set's often at heavier doping and lower temperature too. Those values hang on the gap, and on giving electrons and holes the same relaxation time.", "The undoped values hang on the gap, and the coefficient above all on the assumption that electrons and holes have the same relaxation time. At 600 and 900 K they hold only for a perfect crystal, since a real one's defects can outnumber so few carriers. At 600 K the coefficient can be tens of μV/K off, since the sums count no state over 18 kT from the Fermi level. At 300 K the gap is too wide for the sums to give them.", "The remaining notes are on the crystal's structure and ground state.", "In r²SCAN+rVV10, a gap as narrow as this crystal's is often half the real one, or less."]}, "run_times": {"this_property": ["r²SCAN single point, 2 runs (12 atoms): 30 s (32 k-points) and 79 s (135 k-points) on 4 vCPUs (Intel Xeon).", "r²SCAN single point with band energies (12 atoms, 84 k-points, bands at 150 k-points): 23 s on 16 vCPUs (AMD EPYC).", "r²SCAN single point with band energies (12 atoms, 84 k-points, bands at 5 k-points): 57 s on 4 vCPUs (Intel Xeon).", "r²SCAN+SOC single point with band energies, 10 runs (12 atoms, 4×4×4 k-mesh): from 26 s (bands at 7 k-points) to 1.7 min (bands at 102 k-points) on 16 vCPUs, summing to 9.9 min.", "Gaussian-process model of a hybrid's correction to the bands, 3 runs: 2 to 3 s each on 4 vCPUs (Intel Xeon), summing to 8 s.", "HSE06+SOC single point with band energies, 3 runs (12 atoms, 18 k-points, light settings): from 2.4 min to 3.0 min (both of those: bands at 9 k-points) on 32 vCPUs (AMD EPYC), summing to 8.0 min.", "BoltzTraP2, band interpolation and Boltzmann transport (12 atoms, 12 bands, 482 irreducible k-points): 24 s on 4 vCPUs (Intel Xeon).", "BoltzTraP2, band interpolation and search for valleys (12 atoms, 12 bands, 482 irreducible k-points): 18 s on 4 vCPUs (Intel Xeon).", "Together these used 7.2 vCPU-hours."]}}